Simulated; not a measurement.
{"formula": "Na2LiNpCl8", "space_group": "P2/m", "property": "effective masses", "method": {"name": "r²SCAN+rVV10 without spin–orbit coupling or phonons, as the bare bands' conductivity masses, averaged over each edge's carriers at 300 K", "program": "The DFT code and BoltzTraP2 26.3.1"}, "notes": ["A carrier's mass is the harmonic mean over directions.", "The distance to the next band is the least at one k-point, among the states within 0.1 eV of the edge.", "A density-of-states mass is that of one band with both spins which would hold as many carriers.", "The moments are held in their order, which a real crystal may have lost at 300 K. Another order, even of nearly the same energy, can halve or double a heavy mass.", "In reality an actinide's 5f bands are much changed by spin–orbit coupling and by correlation, which are left out, so the figures for any edge that is made of them are only a rough guide.", "Coordinates of k are in the reciprocal axes of the conventional cell.", "The remaining notes are on the crystal's structure and ground state.", "A partly filled 5f shell has several states in r²SCAN, and a calculation can end in one that is up to 0.1 eV per atom above the lowest, with another gap and another ranking of the magnetic orders.", "The ground state's moments on neptunium are the spins alone, without the orbital moments that spin–orbit coupling brings. The real moments on neptunium, and their order, may be quite different, or they may vanish.", "r²SCAN puts the filled 5f levels of neptunium too high and the empty ones too low, so the real gap may be much wider than r²SCAN's, as it was by 1.5 to 2 eV in our tests of three dioxides.", "r²SCAN+rVV10 can choose the wrong magnetic order, or give one to a crystal that really has none."], "caution": "Some of these results are doubtful; see the notes after them.", "values": {"electron_mass_mₑ": 20, "electron_masses_by_direction_mₑ": {"at 17° from a": 13, "along b": 20, "at 17° from the normal to the ab plane": 38}, "electron_density_of_states_mass_mₑ": 5.6, "effective_density_of_conduction_states_at_300_K_per_cm3": 3.4e+20, "conduction_bottom_at": "zone-boundary point k = (0, 0.5, 0)", "distance_to_the_next_conduction_band_of_its_spin_eV": 0.07, "distance_to_the_conduction_bottom_of_the_other_spin_eV": 0.76, "hole_mass_mₑ": 10, "hole_masses_by_direction_mₑ": {"at 20° from a": 4.4, "at 20° from the normal to the ab plane": 21, "along b": 43}, "hole_density_of_states_mass_mₑ": 6.1, "effective_density_of_valence_states_at_300_K_per_cm3": 3.8e+20, "valence_top_at": "zone-boundary point k = (0.5, 0.5, −0.5)", "distance_to_the_next_valence_band_of_its_spin_eV": 0.22, "distance_to_the_valence_top_of_the_other_spin_eV": 0.05}, "structure": {"cell": {"a": 6.021, "b": 8.124, "c": 6.394, "beta": 94.59}, "sites": [["Na", "2i", 0, 0.2199, 0], ["Li", "1g", 0.5, 0, 0.5], ["Np", "1h", 0.5, 0.5, 0.5], ["Cl", "2m", 0.2515, 0, 0.2085], ["Cl", "2n", 0.239, 0.5, 0.1662], ["Cl", "4o", 0.2683, 0.2797, 0.6513]], "relaxed_in": "r²SCAN+rVV10", "starting_structure": "a calculated one from the Alexandria database"}, "ground_state": {"method": "r²SCAN+rVV10", "program": "dft", "energy_above_hull_meV_per_atom": 86, "magnetic_order": "ferromagnetic", "kind_of_order_is_decided_in_this_method": false}, "notes_on_the_results": {"notes": ["The gap of these bands, 0.55 eV, is well under HSE06's, 1.37, so their edges may be other states than the real ones, or have other shapes.", "The remaining notes are on the crystal's structure and ground state.", "The magnetic order is undecided, since the lowest states are too close to rank with confidence.", "The gap depends on the order: in r²SCAN+rVV10 and on the same k-points, another state, with opposed spins and no net moment, has a gap that is 0.06 eV wider."], "on_the_method": {"known_error": "We have no test on magnets or on bands as narrow as its electrons' and holes', whose masses depend strongly on the functional, and whose real carriers often hop as small polarons."}}, "run_times": {"this_property": ["r²SCAN+rVV10 single point with band energies, 4 runs (12 atoms, 128 k-points, spin-polarised): from 59 s (bands at 58 k-points) to 1.7 min (bands at 284 k-points) on 16 vCPUs (Intel Xeon), summing to 5.5 min.", "BoltzTraP2, band interpolation and Boltzmann transport (12 atoms, 12 bands, 302 irreducible k-points): 3 s on 4 vCPUs (AMD EPYC).", "Together these used 88 vCPU-minutes."]}}